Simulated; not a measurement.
{"formula": "PtF4", "space_group": "Fdd2", "property": "band gap", "method": {"name": "HSE06, without phonons or spin–orbit coupling, but for the values that name the coupling", "program": "dft", "known_error": "We have no test on such crystals, and in our tests on nine compounds of Pd, Pt or Ir without moments, none an oxide, fluoride or chloride, HSE06 missed the measured gap by 0.3 eV on average, either way."}, "notes": ["If this gap lies between the filled and the empty d levels of Pt, excitations within that shell can absorb light far below it.", "HSE06's band edges were sought on its k-mesh, at points where the ground state's bands lie at or near their edges, and where its own levels pointed to a narrower gap. So a place that symmetry doesn't fix is usually taken from those bands, and is only rough.", "The change that spin–orbit coupling makes to the gap is from HSE06 made self-consistent with it.", "Coordinates of k are in the reciprocal axes of the conventional cell."], "values": {"band_gap_eV": 3.44, "gap_type": "indirect, but nearly direct", "valence_top_at": "Γ", "conduction_bottom_at": "near k = (0.19, 0.41, 0)", "least_direct_gap_eV": 3.45, "least_direct_gap_at": "near k = (0, 0.33, 0)", "band_gap_with_spin_orbit_eV": 3.34, "gap_type_with_spin_orbit": "direct, or nearly so", "least_direct_gap_with_spin_orbit_eV": 3.34}, "structure": {"cell": {"a": 9.288, "b": 9.568, "c": 5.732}, "sites": [["Pt", "8a", 0, 0, 0], ["F", "16b", 0.1181, 0.0857, 0.7766], ["F", "16b", 0.12, 0.0878, 0.2602]], "relaxed_in": "r²SCAN", "starting_structure": "a measured one from the Crystallography Open Database"}, "ground_state": {"method": "r²SCAN", "program": "dft", "energy_above_hull_meV_per_atom": 0, "band_gap_eV": 1.84, "band_gap_with_spin_orbit_eV": 1.71, "magnetic_order": "none"}, "run_times": {"this_property": ["HSE06 single point with band energies, 2 runs (10 atoms): 16 s (3×3×3 k-mesh, bands at 4 k-points) and 34 s (105 k-points, bands at 3 k-points) on 16 vCPUs (AMD EPYC).", "HSE06+SOC single point with band energies (10 atoms, 3×3×3 k-mesh, bands at 4 k-points): 66 s on 16 vCPUs (AMD EPYC).", "Together these used 31 vCPU-minutes."]}}